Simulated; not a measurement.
{"material": "amorphous Ta₀.₈Si₀.₂O₂.₄ on Si", "family": "amorphous insulators on silicon, germanium and other cubic channels", "design": {"channel": "Si", "host": "Ta", "guest": "Si", "share": 0.2, "nitrogen": 0}, "what": "one cell of amorphous Ta₀.₈Si₀.₂O₂.₄", "formula": "Ta24O72Si6", "method": "Quenched from the melt with the learned potential PET-MAD, which also gave the vibrations, and relaxed with its cell in r²SCAN (our DFT code). The gap with vibrations is from one snapshot, so its difference from the gap at rest is noisy. A gap is at Γ. It passes over one filled level for every 20 anions, and up to as many empty ones that are spread over fewer than ten atoms. The optical permittivity is from r²SCAN in VASP.", "check_against_measurements": {"summary": "This method failed its check, against internal photoemission from one group on 12 channels and photoemission from seven groups on silicon. Between channels, a change in the insulator's conduction edge over the channel's valence edge was 0.68 eV off (root mean square), where 0.5 was allowed and predicting no change gives 0.70. A change of insulator was 0.69 eV off for electrons, against 0.64, and 0.87 for holes, against 0.92. Without silica, both were about twice as far off as predicting no change. Against internal photoemission, the conduction edges of insulators other than silica lay 0.5 eV too low on silicon, on average, and 0.5 eV too high on germanium. Barriers for holes were 0.7 eV too high on average, and Al₂O₃'s and HfO₂'s on silicon 0.9 to 2.3 eV too high. Nine of the alloy channels weren't compared, SiGe among them. The channel's gap, which the barrier for electrons subtracts, is unchecked, as are the density, the permittivity and the bonds.", "properties": {}}, "caveats": ["By our own rule, a cell is partly crystallised if its cations' strongest Bragg peak is over half a perfect crystal's. Glassy ones have 0.15 to 0.4 of it, and some lie between.", "The hybrid's gaps of these glasses can miss those of real films by about 2 eV either way. Silica's is 9.9 eV against a measured 8.9 (Afanas'ev and Stesmans, 2000)."], "quench_ps": 14.1, "partly_crystallised": false, "density_g_cm3": 6.232, "optical_permittivity_zz": 3.71, "gap_ev": {"r2scan": 4.163, "hse06": 5.251, "dielectric_dependent_pbe0": 6.206, "dielectric_dependent_pbe0_with_vibrations": 6.105}, "cations": {"Si": {"anions_around": 4.0, "median_bond_angstrom": 1.626}, "Ta": {"anions_around": 5.542, "median_bond_angstrom": 1.935}}, "largest_force_left_ev_angstrom": 0.035, "structure_from_learned_potential": {"lattice_angstrom": [[11.475, 0.0, 0.0], [0.0, 11.475, 0.0], [0.0, 0.0, 11.475]], "sites_fractional": [["O", 0.3408, 0.9556, 0.2647], ["Ta", 0.3247, 0.2833, 0.7043], ["Ta", 0.0258, 0.4588, 0.036], ["Ta", 0.7193, 0.3805, 0.9188], ["O", 0.2031, 0.2322, 0.2505], ["O", 0.9822, 0.8855, 0.1929], ["O", 0.1956, 0.6313, 0.7405], ["Ta", 0.641, 0.1562, 0.3085], ["Si", 0.3114, 0.9205, 0.1309], ["O", 0.4317, 0.9335, 0.0561], ["O", 0.0667, 0.1013, 0.6432], ["O", 0.8434, 0.5335, 0.3917], ["Ta", 0.8488, 0.1395, 0.0896], ["Ta", 0.8506, 0.5846, 0.2409], ["O", 0.3387, 0.2172, 0.0572], ["O", 0.7944, 0.2834, 0.0292], ["O", 0.7832, 0.1932, 0.2363], ["O", 0.6328, 0.2516, 0.8479], ["Ta", 0.1591, 0.6255, 0.3813], ["O", 0.5733, 0.1042, 0.1536], ["Ta", 0.5795, 0.1101, 0.7937], ["Si", 0.9245, 0.9899, 0.8674], ["O", 0.3579, 0.7934, 0.6957], ["O", 0.6946, 0.0893, 0.6805], ["O", 0.1426, 0.8772, 0.5996], ["O", 0.6474, 0.2486, 0.4463], ["O", 0.7797, 0.3908, 0.7636], ["O", 0.566, 0.3648, 0.019], ["O", 0.0504, 0.0541, 0.8586], ["Ta", 0.5186, 0.768, 0.7449], ["O", 0.3481, 0.347, 0.3886], ["O", 0.5808, 0.8563, 0.2211], ["Ta", 0.6136, 0.6501, 0.0353], ["O", 0.9311, 0.8778, 0.9525], ["O", 0.9297, 0.4534, 0.1701], ["O", 0.8425, 0.0876, 0.9271], ["O", 0.4672, 0.1253, 0.376], ["Ta", 0.1788, 0.1793, 0.105], ["O", 0.109, 0.3188, 0.0364], ["O", 0.0106, 0.6479, 0.2931], ["O", 0.4544, 0.3089, 0.5971], ["O", 0.1348, 0.7966, 0.3718], ["Ta", 0.7268, 0.9199, 0.6723], ["O", 0.7227, 0.88, 0.5192], ["O", 0.095, 0.1733, 0.431], ["O", 0.687, 0.0102, 0.3537], ["Si", 0.0778, 0.161, 0.7704], ["O", 0.6078, 0.0152, 0.9256], ["O", 0.6096, 0.6948, 0.4227], ["Si", 0.3896, 0.0082, 0.3864], ["O", 0.9953, 0.2729, 0.7794], ["O", 0.1331, 0.568, 0.0841], ["Ta", 0.5932, 0.9585, 0.0824], ["O", 0.5183, 0.722, 0.8965], ["O", 0.8148, 0.7647, 0.2707], ["O", 0.4274, 0.1582, 0.759], ["O", 0.2152, 0.0168, 0.0894], ["O", 0.9034, 0.6686, 0.0823], ["O", 0.5588, 0.4841, 0.4682], ["Ta", 0.6212, 0.8532, 0.3793], ["O", 0.8755, 0.9464, 0.7418], ["O", 0.357, 0.4495, 0.1278], ["O", 0.4789, 0.9066, 0.438], ["O", 0.7391, 0.5859, 0.582], ["O", 0.3086, 0.4273, 0.7782], ["Ta", 0.1134, 0.0246, 0.5099], ["Ta", 0.223, 0.7363, 0.6176], ["Ta", 0.9398, 0.4325, 0.7559], ["O", 0.0943, 0.4776, 0.8618], ["O", 0.086, 0.627, 0.5384], ["O", 0.2923, 0.6726, 0.486], ["Si", 0.224, 0.5311, 0.8328], ["O", 0.536, 0.3094, 0.2631], ["O", 0.1231, 0.4503, 0.3831], ["Ta", 0.4509, 0.3244, 0.1193], ["O", 0.89, 0.4563, 0.9329], ["Ta", 0.9045, 0.5911, 0.5555], ["O", 0.6663, 0.5394, 0.927], ["O", 0.5521, 0.9348, 0.7166], ["Ta", 0.505, 0.3349, 0.4447], ["O", 0.9838, 0.967, 0.4289], ["O", 0.9529, 0.428, 0.5911], ["Ta", 0.1901, 0.3073, 0.4093], ["O", 0.6986, 0.5818, 0.1634], ["O", 0.9073, 0.746, 0.4871], ["O", 0.0067, 0.1362, 0.1153], ["O", 0.2248, 0.2966, 0.5764], ["O", 0.2748, 0.6052, 0.2673], ["O", 0.2971, 0.5861, 0.9378], ["Ta", 0.9718, 0.8185, 0.3512], ["O", 0.2775, 0.0281, 0.4705], ["O", 0.527, 0.6429, 0.6349], ["O", 0.6915, 0.7755, 0.7393], ["Ta", 0.8671, 0.8243, 0.0945], ["Ta", 0.2994, 0.6209, 0.1039], ["Si", 0.6117, 0.6013, 0.5291], ["O", 0.7734, 0.9863, 0.1167], ["O", 0.9233, 0.5984, 0.7208], ["O", 0.6925, 0.7992, 0.0376], ["O", 0.2705, 0.7864, 0.1107], ["O", 0.2104, 0.2006, 0.7939], ["O", 0.4689, 0.6446, 0.1052]]}, "structure_after_r2scan": {"lattice_angstrom": [[11.288, 0.137, -0.279], [0.137, 11.355, -0.11], [-0.279, -0.11, 11.783]], "sites_fractional": [["O", 0.3405, 0.9676, 0.2621], ["Ta", 0.3245, 0.2866, 0.7023], ["Ta", 0.0205, 0.4622, 0.0317], ["Ta", 0.7152, 0.3814, 0.9126], ["O", 0.1947, 0.2305, 0.2537], ["O", 0.979, 0.8863, 0.2035], ["O", 0.1927, 0.6378, 0.7455], ["Ta", 0.651, 0.1578, 0.3102], ["Si", 0.307, 0.9226, 0.1331], ["O", 0.4233, 0.9328, 0.0571], ["O", 0.073, 0.101, 0.6444], ["O", 0.8504, 0.5291, 0.3834], ["Ta", 0.8451, 0.1441, 0.0868], ["Ta", 0.853, 0.5841, 0.2391], ["O", 0.3369, 0.217, 0.0683], ["O", 0.8017, 0.2916, 0.0245], ["O", 0.7838, 0.1986, 0.2319], ["O", 0.6258, 0.2548, 0.8417], ["Ta", 0.1669, 0.6236, 0.3822], ["O", 0.5655, 0.1084, 0.1601], ["Ta", 0.578, 0.1055, 0.7943], ["Si", 0.93, 0.9913, 0.8727], ["O", 0.3621, 0.7891, 0.6926], ["O", 0.6971, 0.0844, 0.6894], ["O", 0.1467, 0.8769, 0.6], ["O", 0.659, 0.2447, 0.4496], ["O", 0.7714, 0.3962, 0.7605], ["O", 0.5717, 0.3511, 0.0252], ["O", 0.0541, 0.0591, 0.8591], ["Ta", 0.526, 0.7621, 0.7406], ["O", 0.3445, 0.3388, 0.3946], ["O", 0.5811, 0.8601, 0.2184], ["Ta", 0.6091, 0.6544, 0.0333], ["O", 0.94, 0.8833, 0.9626], ["O", 0.9326, 0.454, 0.1641], ["O", 0.8397, 0.0872, 0.9269], ["O", 0.4723, 0.1297, 0.385], ["Ta", 0.1772, 0.1815, 0.1076], ["O", 0.1034, 0.3177, 0.0324], ["O", 0.0115, 0.6513, 0.2927], ["O", 0.4581, 0.3065, 0.6014], ["O", 0.1357, 0.7954, 0.3821], ["Ta", 0.7322, 0.9151, 0.6724], ["O", 0.7229, 0.8822, 0.5206], ["O", 0.0897, 0.1729, 0.4331], ["O", 0.6976, 0.0075, 0.3498], ["Si", 0.0799, 0.1626, 0.77], ["O", 0.5944, 0.0231, 0.9329], ["O", 0.6074, 0.6913, 0.4176], ["Si", 0.3938, 0.0117, 0.3857], ["O", 0.9887, 0.2723, 0.7785], ["O", 0.13, 0.5709, 0.0827], ["Ta", 0.5864, 0.9618, 0.0843], ["O", 0.5217, 0.7226, 0.8894], ["O", 0.8085, 0.7673, 0.2742], ["O", 0.424, 0.1489, 0.7481], ["O", 0.2064, 0.0166, 0.0856], ["O", 0.9007, 0.6718, 0.0859], ["O", 0.5517, 0.4775, 0.466], ["Ta", 0.6311, 0.8482, 0.3723], ["O", 0.8829, 0.938, 0.7502], ["O", 0.369, 0.4539, 0.1287], ["O", 0.4872, 0.9061, 0.4283], ["O", 0.7428, 0.577, 0.5672], ["O", 0.3089, 0.4329, 0.7779], ["Ta", 0.1176, 0.0253, 0.5119], ["Ta", 0.2217, 0.7303, 0.6189], ["Ta", 0.9335, 0.4345, 0.7534], ["O", 0.0911, 0.4794, 0.8603], ["O", 0.089, 0.6211, 0.5365], ["O", 0.2966, 0.6626, 0.4928], ["Si", 0.2203, 0.5342, 0.8344], ["O", 0.5381, 0.3092, 0.2715], ["O", 0.1192, 0.4515, 0.381], ["Ta", 0.4598, 0.32, 0.1243], ["O", 0.884, 0.4652, 0.9261], ["Ta", 0.91, 0.5853, 0.5499], ["O", 0.6489, 0.5344, 0.9269], ["O", 0.5574, 0.9304, 0.72], ["Ta", 0.5055, 0.3221, 0.4528], ["O", 0.9814, 0.9684, 0.435], ["O", 0.9522, 0.4209, 0.5933], ["Ta", 0.1844, 0.3051, 0.4093], ["O", 0.6986, 0.5814, 0.1567], ["O", 0.9071, 0.7436, 0.485], ["O", 0.0036, 0.1368, 0.1169], ["O", 0.223, 0.3002, 0.5753], ["O", 0.2741, 0.6039, 0.2672], ["O", 0.2919, 0.5869, 0.9437], ["Ta", 0.9674, 0.8188, 0.357], ["O", 0.2823, 0.0279, 0.4686], ["O", 0.5323, 0.6394, 0.6274], ["O", 0.7011, 0.7683, 0.7341], ["Ta", 0.8688, 0.8311, 0.0942], ["Ta", 0.297, 0.6201, 0.1065], ["Si", 0.6093, 0.5971, 0.5203], ["O", 0.7703, 0.9913, 0.1134], ["O", 0.9249, 0.6005, 0.7119], ["O", 0.6895, 0.8035, 0.0382], ["O", 0.265, 0.7876, 0.1194], ["O", 0.2126, 0.2097, 0.7922], ["O", 0.4666, 0.6569, 0.1003]]}, "run_times": ["r²SCAN and HSE06 on the channel's crystal in our DFT code (8 atoms): 26 s on 16 vCPUs (Intel Xeon).", "melt, quench and vibrations of the glass with PET-MAD, 6 runs (102 atoms): 1,055 to 2,287 s each on 4 vCPUs (AMD EPYC, Intel Xeon).", "r²SCAN relaxation of the glass in our DFT code, 6 runs (102 atoms): 179 to 364 s each on 16 vCPUs (AMD EPYC, Intel Xeon).", "levels of the glass in our DFT code, once with HSE06 and twice with dielectric-dependent PBE0, 6 runs (102 atoms): 189 to 661 s each on 16 vCPUs (AMD EPYC, Intel Xeon).", "melt and quench of the insulator on the channel with PET-MAD, 10 runs (223 atoms): 658 to 1,407 s each on 16 vCPUs (AMD EPYC, Intel Xeon).", "r²SCAN relaxation of the stack in our DFT code, 10 runs (223 atoms): 102 to 227 s each on 16 vCPUs (AMD EPYC)."]}